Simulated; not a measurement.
{"formula": "Ho2Cu(SO4)2(TeO3)2", "space_group": "P-1", "property": "band gap and magnetic moments under pressure", "method": {"name": "r²SCAN, from cells of slightly less and more volume with the shape and atoms relaxed, at 0 K", "program": "our DFT code", "known_error": "In our tests of r²SCAN on nine mostly stiff crystals without moments, the gap's dE/d ln V was on average 1.0 eV from the measured one and its dE/dP 7 meV per GPa, though a soft crystal's error per GPa can be many times that, and those tests say nothing of a magnet's slopes; none of those tests used our PAW files with 4f in the core."}, "notes": ["With 4f held in the core, the band edges are those of the other electrons, and the real crystal may have a 4f level between them.", "The slopes leave out spin–orbit coupling, which can change them.", "The remaining notes are on the crystal's structure and ground state.", "Ho is calculated as trivalent, with its 4f electrons held in the core, so their moment and levels are left out. Its PAW file is pslibrary's, regenerated with an added f projector that was set by agreement with VASP.", "The ground state's values with spin–orbit coupling are our DFT code's without it, plus the changes that VASP finds in r²SCAN, since our DFT code can't add it with our PAW files that hold 4f electrons in the core.", "r²SCAN can choose the wrong magnetic order, or give one to a crystal that really has none."], "caution": "The crystal's structure or ground state is in some doubt; see the notes after the results.", "values": {"gap_slope_with_pressure_meV_per_GPa": 35.1, "gap_slope_with_log_volume_eV": -2.1, "least_direct_gap_slope_with_log_volume_eV": -2.11, "log_moment_slope_with_log_volume": -0.09, "hydrostatic_bulk_modulus_GPa": 59.8}, "structure": {"cell": {"a": 5.149, "b": 7.81, "c": 8.092, "alpha": 62.42, "beta": 74.06, "gamma": 85.23}, "sites": [["Ho", "2i", 0.0658, 0.2504, 0.5209], ["Cu", "1a", 0, 0, 0], ["Te", "2i", 0.4929, 0.7266, 0.1539], ["S", "2i", 0.2576, 0.7463, 0.7497], ["O", "2i", 0.1484, 0.584, 0.7374], ["O", "2i", 0.1423, 0.7427, 0.9374], ["O", "2i", 0.1761, 0.9219, 0.5929], ["O", "2i", 0.2521, 0.5586, 0.3896], ["O", "2i", 0.252, 0.9275, 0.158], ["O", "2i", 0.2708, 0.187, 0.7547], ["O", "2i", 0.4457, 0.26, 0.288]], "relaxed_in": "r²SCAN", "starting_structure": "a measured one from the Crystallography Open Database"}, "ground_state": {"method": "r²SCAN", "program": "our DFT code", "energy_above_hull_meV_per_atom": 0, "band_gap_eV": 1.67, "band_gap_with_spin_orbit_eV": 1.66, "magnetic_order_without_4f_moments": "antiferromagnetic"}, "notes_on_the_results": {"notes": ["With 2% less and more volume (steps of 0.02 in ln V), and the shape and atoms relaxed, in the same magnetic order, the pressure changes by +1.30 and −1.09 GPa, which is a bulk modulus of 59.8 GPa. Each 1% of volume changes a by 0.28%, b by 0.29% and c by 0.34%, and the angles too.", "The r²SCAN gap changes by +44 meV when squeezed and by −40 meV when stretched, so dE/d ln V is −2.10 eV and dE/dP is 35.1 meV per GPa.", "The gap stays direct, so the least direct gap has nearly the same slope.", "The integral of the spin density's size, which is 0.05 μB per atom, changes by +0.17% when squeezed and by −0.18% when stretched, so d ln m/d ln V is −0.09.", "The remaining notes are on the crystal's structure and ground state.", "Without a U, the gap in r²SCAN of a compound with moments on an open d shell can be several times too narrow."]}, "run_times": {"this_property": ["Our DFT code, r²SCAN relaxation in a fixed cell, 9 runs (42 atoms, 80 k-points, spin-polarised): from 3.3 min (6 steps) to 4.8 min (7 steps) on 16 vCPUs (AMD EPYC), summing to 37 min.", "Our DFT code, r²SCAN single point with band energies, 3 runs (42 atoms, 80 k-points, bands at 52 k-points, spin-polarised): 92 s to 3.1 min each on 16 vCPUs, summing to 6.3 min.", "Together these used 11 vCPU-hours."]}}